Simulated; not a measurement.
{"material": "amorphous Si₅₂Al₂₈B₂₀ oxide", "nominal_atomic_percent": {"Al": 10.14, "B": 7.25, "O": 63.77, "Si": 18.84}, "how_its_cells_were_made": "The learned potential PET-MAD-S 1.6 cooled 6 melts of about 101 atoms (starting temperature 4200 to 4500 K) at 110 to 120 K/ps, with its pressure corrected to DFT's, to 45% of their starting temperature, and then to 300 K in a few ps. VASP, in r²SCAN+rVV10 without spin, then relaxed each glass's atoms and volume at 0 K. Springs kept the hot anions from pairing. So fast a quench leaves more disorder than a real glass has, and the composition may really crystallise or unmix.", "cell": "Number 6 of 6. One cell's values scatter about the glass's.", "atoms_in_the_cell": {"Al": 11, "B": 7, "O": 65, "Si": 19}, "structure": {"method": "A learned potential's quench, last relaxed in r²SCAN+rVV10 by our DFT code.", "cubic_cell_side_angstrom": 10.959, "positions_angstrom": {"Al": [[0.28, 5.15, 2.78], [1.91, 2.36, 5.74], [9.23, 4.78, 8.52], [1.67, 9.2, 9.48], [8.37, 5.11, 3.87], [0.58, 3.01, 8.83], [2.52, 0.81, 7.81], [3.33, 0.6, 4.44], [3.57, 7.15, 0.88], [0.85, 7.78, 5.29], [6.04, 8.52, 6.77]], "B": [[1.61, 1.55, 0.19], [8.38, 9.23, 5.17], [2.05, 9.5, 0.78], [7.36, 4.65, 10.02], [10.39, 3.16, 4.63], [5.56, 3.4, 0.56], [6.81, 2.28, 5.61]], "O": [[4.44, 5.31, 3.67], [8.69, 8.19, 4.32], [1.37, 10.46, 8.13], [2.74, 10.05, 1.83], [5.25, 0.12, 0.01], [7.87, 1.62, 6.16], [1.82, 1.51, 4.0], [6.96, 5.82, 4.55], [3.63, 6.17, 9.07], [2.68, 3.45, 2.57], [3.85, 7.73, 2.51], [8.83, 8.11, 10.28], [5.13, 7.57, 5.2], [2.15, 8.17, 0.37], [9.31, 4.0, 4.78], [10.52, 4.14, 7.49], [10.81, 8.79, 8.76], [2.81, 0.73, 6.09], [0.38, 8.19, 3.66], [0.48, 4.99, 1.08], [0.06, 6.28, 5.76], [10.27, 1.79, 5.05], [2.53, 7.88, 5.7], [10.3, 4.04, 9.83], [2.99, 1.51, 0.31], [8.31, 5.43, 10.66], [7.58, 4.14, 8.83], [4.67, 9.58, 6.49], [3.59, 9.75, 4.19], [0.07, 9.05, 6.17], [1.39, 10.27, 10.85], [5.84, 2.69, 6.47], [5.16, 2.66, 10.5], [4.79, 7.69, 10.73], [0.17, 6.61, 10.0], [7.84, 4.63, 2.27], [0.95, 1.68, 1.41], [8.87, 10.48, 4.86], [9.91, 0.21, 7.2], [9.77, 6.15, 3.17], [0.05, 3.34, 3.19], [1.94, 5.24, 7.18], [9.48, 8.43, 1.8], [7.45, 9.78, 0.71], [5.04, 5.2, 6.22], [5.41, 9.79, 2.31], [4.6, 1.25, 3.52], [3.93, 3.77, 8.06], [9.25, 6.5, 8.23], [7.58, 9.01, 6.24], [7.26, 7.14, 1.31], [6.78, 1.01, 2.03], [6.31, 4.6, 0.11], [1.79, 5.7, 3.4], [5.5, 3.21, 1.89], [6.74, 2.54, 4.24], [3.41, 3.22, 5.53], [1.48, 2.26, 7.5], [3.86, 0.91, 8.86], [0.73, 3.68, 5.37], [0.97, 1.79, 9.98], [5.67, 7.71, 8.22], [3.16, 8.66, 8.82], [3.44, 5.47, 1.21], [1.73, 4.42, 9.58]], "Si": [[1.42, 2.46, 2.73], [3.93, 9.29, 2.62], [3.12, 5.03, 2.74], [9.85, 7.84, 3.25], [4.37, 7.65, 9.18], [0.44, 5.08, 10.49], [9.22, 0.8, 5.79], [3.86, 8.66, 5.47], [6.22, 10.67, 1.23], [4.28, 1.27, 10.35], [10.93, 9.93, 7.46], [7.45, 5.57, 1.09], [5.88, 2.01, 2.96], [9.92, 7.47, 9.29], [4.55, 3.68, 6.53], [0.54, 4.94, 6.42], [8.23, 8.39, 0.78], [5.39, 5.93, 4.82], [2.89, 4.93, 8.45]]}}, "density": {"method": "The volume that VASP's r²SCAN+rVV10 gave after the learned potential's quench.", "known_error": "It was 4% from the measured density (root mean square) in 45 oxide glasses and dense films.", "g_per_cm3": 2.46}, "thermal_conductivity": {"method": "Calculated by the harmonic theory of Allen and Feldman, in r²SCAN+rVV10 without spin, by our plane-wave PAW DFT code. That relaxed the cell's atoms again at its volume, to 0.003 eV/Å, and found its force constants by perturbation theory, at 500 eV and Γ. They were interpolated to 4×4×4 wavevectors, with the long-ranged forces of the Born charges. A mode's diffusivity sums its couplings to the others by the heat flux, and we gave that sum's delta function a Gaussian's standard deviation of 1.6 meV, which is four spacings of the lower half of the modes. The modes have Bose–Einstein statistics, and the structure is frozen at every temperature. Anharmonicity, the long free paths of sound waves, any electrons' heat and a film's interfaces are left out.", "known_error": "It usually reads low, and it failed its check on films. For about 55 bulk oxide glasses at room temperature, it gave a median 0.8 of the measured value, and 0.65 to 1.1 for eight in ten. About a quarter of those were measured as diffusivities, which we multiplied by our own heat capacities. For 19 oxide and nitride films the median was 0.8 too, but that range was 0.5 to 1.6, and it predicted the changes between one laboratory's films no better than assuming none. In–Zn and In–Ga–Zn oxides read 0.45 to 0.75, and no oxide of Hf or Zr could be checked. Other temperatures are nearly unchecked, and the cold values can be much lower still, as Si₃N₄'s was at 100 K.", "at_300_k_w_per_m_k": 0.824, "along_x_y_and_z_at_300_k_w_per_m_k": [0.767, 0.822, 0.883], "by_temperature_w_per_m_k": {"100 K": 0.391, "150 K": 0.553, "200 K": 0.671, "250 K": 0.758, "300 K": 0.824, "400 K": 0.915, "500 K": 0.971, "600 K": 1.01}}, "dielectric_response": {"method": "Perturbation theory in r²SCAN+rVV10 by our DFT code, on a shifted 2×2×2 mesh, with the ions' part from the harmonic modes at Γ. One soft mode can dominate that part in a cell.", "known_error": "These weren't themselves checked against measurements. In 356 oxide cells both constants were a median 2% above those of a method in VASP, whose static constant erred by about 25% against measured oxides. That one was 1.6 to 1.8 times too high for five of nine films with much La or Zr, and only 0.4 to 0.6 of the four highest measured constants, those of Nb₂O₅, SrTa₂O₆, LaLuO₃ and a bismuth borate.", "electronic_dielectric_constant": 2.35, "static_dielectric_constant": 5.1, "mean_born_charges_e": {"Al": 2.7, "B": 2.27, "O": -1.63, "Si": 3.18}}, "run_times": ["r²SCAN+rVV10 relaxation, perturbation theory with a field and Allen–Feldman sums in our DFT code (102 atoms): 383 s on 16 vCPUs (AMD EPYC)."]}